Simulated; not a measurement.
{"formula": "Nb12Al3Sb", "space_group": "Pmmm", "property": "optical response and colour of a metal", "method": {"name": "r²SCAN", "program": "dft", "known_error": "In our tests on 21 metals, its reflectance near 633 nm missed the measured one by 4 percentage points in the median, but by 19 to 28 in copper, TiN and AuAl₂, and in an earlier test by 38 in VN."}, "notes": ["The spectrum is that of independent particles, without local fields or spin–orbit coupling. The free electrons' damping isn't calculated, but taken as 0.1 eV. The transitions between bands are smeared by 0.1 eV, and their lifetimes, which would smooth peaks and dips, are left out.", "A reflectance is a flat surface's at normal incidence, and the colour is that of its mirror reflection in daylight. They and ε are means over polarisations. The film is free-standing and has that mean ε, and the sunlight is AM1.5G. The sphere is far smaller than the wavelength, and a value for a range is a mean over photon energy. The dip is the lowest clear local minimum from 390 to 750 nm, and its place is only rough.", "The lowest plasmon is taken as the first energy at which ε₁ rises through zero with an ε₂ under 2, or under 5 if that zero is sharp. The strongest peak of energy loss can lie far higher. Over 8 eV ε₁ often grazes zero, so the plasmon can be many eV wide, and another zero could have counted. Its energy hasn't been tested against measurement."], "structure": {"cell": {"a": 5.225, "b": 5.22, "c": 10.382}, "sites": [["Nb", "2i", 0.2602, 0, 0], ["Nb", "2j", 0.2407, 0, 0.5], ["Nb", "2r", 0, 0.5, 0.1213], ["Nb", "2r", 0, 0.5, 0.3696], ["Nb", "4v", 0.5, 0.2428, 0.2435], ["Al", "1f", 0.5, 0.5, 0], ["Al", "2q", 0, 0, 0.2511], ["Sb", "1h", 0.5, 0.5, 0.5]], "relaxed_in": "r²SCAN", "starting_structure": "a calculated one from the Alexandria database"}, "values": {"unscreened_plasma_energy_of_free_electrons_eV": 3.01, "least_unscreened_plasma_energy_over_polarisations_eV": 2.89, "polarisation_of_plasmon_and_onset": "none, as they are those of the mean ε", "lowest_plasmon_eV": 19.14, "interband_onset_eV": null, "reflectance_percent": {"450 nm": 55, "550 nm": 58, "633 nm": 59, "650 nm": 58}, "permittivity_at_633_nm": {"ε1": 0.1, "ε2": 27}, "dip_in_reflectance": {"wavelength_nm": 480, "reflectance_percent": 54}, "interband_ε2": {"0.5 eV": 108, "0.75 eV": 64, "1 eV": 38, "1.25 eV": 38, "1.5 eV": 30, "2 eV": 27, "3 eV": 22, "5 eV": 11}, "colour_CIELAB": {"L*": 80, "a*": 1, "b*": 2, "C*": 3}, "sunlight_absorbed_by_an_opaque_piece_percent": 38, "daylight_through_a_10_nm_film_percent": 18, "width_of_hyperbolic_range_eV": 0.0, "absorption_of_a_small_sphere_in_water_um2_per_um3": {"400 to 700 nm": 11, "700 to 1350 nm": 4.4}, "mean_interband_ε2_from_800_to_2500_nm": 50}, "ground_state": {"method": "r²SCAN", "program": "dft", "energy_above_hull_meV_per_atom": 32, "magnetic_order": "none"}, "notes_on_the_results": {"notes": ["The free electrons' plasma energy is 3.01 eV (3.0 along a, 2.9 along b and 3.2 along c). The mean ε₁ first rises through zero at 1.70 eV, but with an ε₂ of 27 that is too damped to count as a plasmon. The lowest zero that is sharp, or has little loss, is the plasmon at 19.14 eV.", "The mean ε₂ of the transitions between bands is already over 1 at 0.3 eV, the lowest energy that is looked at, so no onset is given. A clear window, in which it stays under 1 just above the plasmon, is looked for only where the plasmon lies under 5 eV.", "At 633 nm, by axis, ε is −0.84 + 26i along a, 1.2 + 26i along b and −0.07 + 30i along c. Depending on the polarisation, it reflects 59% along a, 57% along b and 60% along c, a contrast of 3 points.", "The absorption of a small sphere of it in water has no strong, clear peak between 0.5 and 5 eV, but rises to 48 μm² per μm³ by 5 eV. The sphere's plasmon needs ε₁ near −3.5 and a small ε₂.", "From 1.90 eV to 2.17 eV, ε₁ is negative for one polarisation and positive for another, and that is the widest of several such stretches. But to count as hyperbolic it has to be larger in size than ε₂ in both, and no such range is 0.05 eV wide. Within that stretch it comes nearest at 2.01 eV, where ε is −1.0 + 25i along a, 1.1 + 26i along b and −1.3 + 30i along c."]}, "run_times": {"this_property": ["r²SCAN single point with independent-particle optics (16 atoms, 216 k-points, 236 bands, k·p interpolation between the k-points): 4.1 min on 4 vCPUs (Intel Xeon)."]}}